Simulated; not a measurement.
{"formula": "RbPaAs2O6", "space_group": "R-3", "property": "electric field gradients and quadrupole couplings", "method": {"name": "r²SCAN", "program": "dft", "known_error": "In our tests on 74 crystals, 83 quadrupole couplings of various elements lay typically 10% from the measured ones, and within 25% four times in five, though small ones can be far off."}, "notes": ["The gradients are for atoms at rest. Vzz is the tensor's principal value of largest size. A coupling is the size of eQVzz/h, for the isotope's tabulated quadrupole moment Q (Stone, IAEA, INDC(NDS)-0833, 2021). The gradients are calculated with harder PAW data than usual, which can change the gradients at elements other than Pa by about a tenth.", "Spin–orbit coupling is left out, which can move the gradients at and beside Pa. In our tests it moved some heavy elements' by next to nothing, and Bi's in Bi₂Se₃ by over half.", "The remaining notes are on the crystal's structure and ground state.", "Few compounds of Pa have been made, so a missing competing phase is likelier than usual.", "Where empty 5f levels set the gap, that in r²SCAN can be far narrower than a hybrid functional's, and we haven't tested it against measurement.", "With spin–orbit coupling a gap in r²SCAN is usually too narrow, so it needn't be nearer the real one than the gap without."], "values": {"sites": {"Rb": {"Vzz_1e21_V_per_m2": -4.03, "asymmetry": 0.0, "isotope": "87Rb", "quadrupole_coupling_size_MHz": 13.0, "highest_NQR_line_MHz": 6.51}, "Pa": {"Vzz_1e21_V_per_m2": 0.81, "asymmetry": 0.0, "Vzz_axis": "along c"}, "As": {"Vzz_1e21_V_per_m2": -24.5, "asymmetry": 0.0, "isotope": "75As", "quadrupole_coupling_size_MHz": 184, "highest_NQR_line_MHz": 92.0}, "O": {"Vzz_1e21_V_per_m2": 9.12, "asymmetry": 0.14, "isotope": "17O", "quadrupole_coupling_size_MHz": 5.65, "highest_NQR_line_MHz": 1.69}}}, "structure": {"cell": {"a": 5.551, "c": 20.297}, "sites": [["Rb", "3a", 0, 0, 0], ["Pa", "3b", 0, 0, 0.5], ["As", "6c", 0, 0, 0.2668], ["O", "18f", 0.0225, 0.4192, 0.8948]], "relaxed_in": "r²SCAN", "starting_structure": "a calculated one from the Alexandria database"}, "ground_state": {"method": "r²SCAN", "program": "dft", "energy_above_hull_meV_per_atom": 7, "magnetic_order": "none"}, "run_times": {"this_property": ["r²SCAN single point with electric field gradients (10 atoms, 245 k-points, 800 eV cutoff): 39 s on 4 vCPUs (Intel Xeon)."]}}